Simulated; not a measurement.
{"formula": "CaLa2ThN4", "space_group": "I4/mmm", "property": "effective masses", "method": {"name": "r²SCAN without spin–orbit coupling or phonons, as the bare bands' conductivity masses, averaged over each edge's carriers at 300 K", "program": "The DFT code and BoltzTraP2 26.3.1", "known_error": "We have no test on the bands of thorium, whose masses depend strongly on the functional."}, "notes": ["A carrier's mass is the harmonic mean over directions.", "The distance to the next band is the least at one k-point, among the states within 0.1 eV of the edge.", "In reality an actinide's 5f bands are much changed by spin–orbit coupling and by correlation, which are left out, so the figures for any edge that is made of them are only a rough guide.", "Coordinates of k are in the reciprocal axes of the conventional cell.", "The remaining notes are on the crystal's structure and ground state.", "With spin–orbit coupling a gap in r²SCAN is usually too narrow, so it needn't be nearer the real one than the gap without."], "structure": {"cell": {"a": 5.153, "c": 10.711}, "sites": [["Ca", "2a", 0, 0, 0], ["La", "4d", 0, 0.5, 0.25], ["Th", "2b", 0, 0, 0.5], ["N", "4c", 0, 0.5, 0], ["N", "4e", 0, 0, 0.2746]], "relaxed_in": "r²SCAN", "starting_structure": "a calculated one from the Alexandria database"}, "values": {"electron_mass_mₑ": 0.37, "electron_masses_by_direction_mₑ": {"in the ab plane": 0.27, "along c": 1.7}, "electron_density_of_states_mass_mₑ": 0.48, "effective_density_of_conduction_states_at_300_K_per_cm3": 8.3e+18, "conduction_bottom_at": "Γ", "distance_to_the_next_conduction_band_eV": 1.67, "hole_mass_mₑ": 0.66, "hole_masses_by_direction_mₑ": {"in the ab plane": 0.47, "along c": 3.2}, "hole_density_of_states_mass_mₑ": 2.1, "effective_density_of_valence_states_at_300_K_per_cm3": 7.8e+19, "valence_top_at": "zone-boundary point k = (0, 0, 1)", "distance_to_the_next_valence_band_eV": 0.0}, "ground_state": {"method": "r²SCAN", "program": "dft", "energy_above_hull_meV_per_atom": 15, "magnetic_order": "none"}, "notes_on_the_results": {"notes": ["Two bands meet at the valence top, to within 5 meV.", "The remaining notes are on the crystal's structure and ground state.", "At its size, the gap in r²SCAN is typically 20 to 40% too narrow, by our tests, and can be under half the real one."]}, "run_times": {"this_property": ["r²SCAN single point with band energies, 3 runs (8 atoms, 147 k-points): from 8 s (bands at 1 k-point) to 35 s (bands at 195 k-points) on 4 vCPUs (Intel Xeon), summing to 53 s.", "r²SCAN single point with band energies, 4 runs (8 atoms, 147 k-points): from 10 s (bands at 253 k-points) to 14 s (bands at 250 k-points) on 16 vCPUs (Intel Xeon), summing to 45 s.", "BoltzTraP2, band interpolation and Boltzmann transport (8 atoms, 6 bands, 718 irreducible k-points): 25 s on 4 vCPUs (AMD EPYC).", "Together these used 17 vCPU-minutes."]}}